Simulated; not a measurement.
{"formula": "La3Cu3Bi4", "space_group": "I-43d", "property": "point defect", "of": {"defect": "Mg on La's site"}, "method": {"name": "r²SCAN+rVV10 supercell at one k-point, searched from several starting structures in PBEsol, corrected for its size, and set against HSE06's band edges", "program": "VASP 6.6.1, with our DFT code for the band edges and the permittivity, and pydefect 0.10.1 for the correction", "known_error": "Twenty-four acceptors' levels were 0.26 eV from measured ones on average, and mostly too deep; formation energies were 0.5 eV off for Schottky and Frenkel pairs, nearly all in halides, and a like calculation of neutral oxygen vacancies was 0.8 eV off."}, "notes": ["Only the nearest neighbours are listed, so longer bonds may be left out.", "The remaining notes are on the crystal's structure and ground state.", "The ground state's band edges weren't searched for again with spin–orbit coupling, so its gap with that may be too wide. The ground state's two gaps alone don't show whether spin–orbit coupling has inverted the bands.", "With spin–orbit coupling a gap in r²SCAN+rVV10 is usually too narrow, unless the bands are inverted, so it needn't be nearer the real one than the gap without."], "caution": "Some of these results are doubtful; see the notes after them.", "structure": {"cell": {"a": 10.024}, "sites": [["La", "12a", 0.375, 0, 0.25], ["Cu", "12b", 0.875, 0, 0.25], ["Bi", "16c", 0.0805, 0.0805, 0.0805]], "relaxed_in": "r²SCAN+rVV10", "starting_structure": "a calculated one from the Materials Project"}, "values": {"host_band_gap_eV": 0.54, "stable_charges": [0, -1], "transition_levels": [{"charges": "0/-1", "above_valence_band_eV": 0.01, "below_conduction_band_eV": 0.52, "kind": "shallow acceptor"}], "formation_energy_with_fermi_level_at_valence_band_top_eV": {"0": 1.27, "-1": 1.28}, "formation_energy_with_fermi_level_in_mid_gap_eV": 1.01, "growth_for_these_energies": {"favours_the_defect": "most", "chemical_potentials_from_elements_at_0_K_eV": {"Mg": -0.56, "La": -2.56}, "in_equilibrium_with": ["the phases into which the crystal would decompose, in its place", "solid LaBi₂ from our own calculations", "solid LaBi from the Materials Project", "solid La₃Mg₂Bi₆ (structure by analogy)"]}}, "ground_state": {"method": "r²SCAN+rVV10", "program": "our DFT code", "energy_above_hull_meV_per_atom": 8, "magnetic_order": "none"}, "notes_on_the_results": {"notes": ["Charges from +1 to −1 were calculated, in a supercell of 60 atoms whose images lie 10.0 Å apart. There, at one mean-value k-point, away from Γ, VASP relaxed seven defect structures with PBEsol, and then, with r²SCAN+rVV10, the best at each charge that the defect held. A relaxation stops, often at its first step in the second functional, once it is predicted to gain under 4 meV more in the first or 8 meV in the second, and that gain is counted. One that runs out of steps may have up to 50 meV left. The size correction (after Kumagai and Oba) uses a static permittivity of 28, from our DFT code's perturbation theory with r²SCAN. That functional gives this crystal a direct gap of only 0.49 eV, so the permittivity is a rough one, from a coarse k-mesh that avoids the points of high symmetry.", "Aligned by the mean electrostatic potential, HSE06's valence-band top lies 0.10 eV below r²SCAN+rVV10's, and its conduction-band bottom level with r²SCAN+rVV10's, whose gap is 0.43 eV with the supercell's settings. These values leave out spin–orbit coupling, which narrows the ground state's gap by 0.21 eV. Unless it is said below, a deep level stays put while those edges move, so its depth changes by that edge's shift.", "The level (0/−1) is shallow: no deeper state of its hole was found by a search that began in PBEsol, and a hydrogen-like model with a calculated band mass of 0.84 free-electron masses binds it by roughly 0.015 eV.", "At a charge of −1, it has 4 Cu at 2.92 to 2.97 Å and 8 Bi at 3.39 to 3.53 Å, where La had 4 Cu at 3.07 Å and 8 Bi at 3.44 to 3.50 Å.", "These energies put the crystal 8 meV per atom above its competing phases of other formulas, which is within the functional's error, so it is taken as level with them, which narrows the chemical potentials' range or fixes them.", "Much of the conduction-band bottom lies on La, whose 4f levels r²SCAN+rVV10 misplaces, so the defect's levels are less sure than usual.", "The remaining notes are on the crystal's structure and ground state.", "In r²SCAN+rVV10, a gap as narrow as this crystal's is often half the real one, or less."]}, "run_times": {"this_property": ["Our DFT code, r²SCAN single point, 2 runs (20 atoms): 20 s (3×3×3 k-mesh) and 39 s (5×5×5 k-mesh) on 4 vCPUs (AMD EPYC).", "Our DFT code, r²SCAN single point with band energies (20 atoms, 4×4×4 k-mesh, bands at 20 k-points): 22 s on 16 vCPUs (AMD EPYC).", "Our DFT code, r²SCAN single point with band energies, 2 runs (20 atoms): 52 s (4×4×4 k-mesh, bands at 9 k-points) and 57 s (32 k-points, bands at 4 k-points) on 4 vCPUs.", "Our DFT code, HSE06 single point with band energies (20 atoms, 3×3×3 k-mesh, bands at 1 k-point): 3.3 min on 16 vCPUs (AMD EPYC).", "Our DFT code, r²SCAN DFPT permittivity and Born charges with their ground state (20 atoms, 3×3×3 k-mesh): 76 s on one H100 GPU.", "Our DFT code, r²SCAN DFPT Γ-point phonons with their ground state (20 atoms, 3×3×3 k-mesh): 2.3 min on one H100 GPU.", "pydefect, finite-size charge corrections, 6 runs: 2 to 3 s each on 4 vCPUs (AMD EPYC), summing to 16 s.", "Its runs, timed or not, include those on the perfect crystal, and any on an element, but not those behind its hull of competing phases."]}}